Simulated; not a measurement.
{"formula": "Mg7Ni2Cu2", "space_group": "C2/m", "property": "plasma frequency and Fermi velocity", "method": {"name": "r²SCAN", "program": "The DFT code and BoltzTraP2 26.3.1", "known_error": "In our tests on 28 metals, its plasma frequencies missed the measured ones by 13% in the median and were mostly too high, most of all in the magnets Fe and FeSn, at 1.7 and 2.6 times the measured."}, "notes": ["BoltzTraP2 interpolated the bands from 2532 irreducible k-points. The sums over the Fermi surface are at 300 K, without spin–orbit coupling. The plasma frequency is Drude's, unscreened. All electrons are taken to have one mean free path λ, which isn't calculated. Correlations that make electrons heavier are left out."], "structure": {"cell": {"a": 6.811, "b": 7.979, "c": 6.919, "beta": 104.63}, "sites": [["Mg", "2a", 0, 0, 0], ["Mg", "4i", 0.1755, 0, 0.433], ["Mg", "8j", 0.2117, 0.3053, 0.1993], ["Ni", "4h", 0, 0.3174, 0.5], ["Cu", "4i", 0.3943, 0, 0.1696]], "relaxed_in": "r²SCAN", "starting_structure": "a calculated one from the Alexandria database"}, "values": {"plasma_frequency_eV": 4.86, "rms_fermi_velocity_1e5_m_per_s": 6.16, "resistivity_times_mean_free_path_1e-16_ohm_m2": 13.9, "lowest_plasma_frequency_eV": 3.77, "highest_plasma_frequency_eV": 5.42, "resistivity_times_mean_free_path_along_best_axis_1e-16_ohm_m2": 11.3, "resistivity_times_mean_free_path_along_worst_axis_1e-16_ohm_m2": 20.9}, "ground_state": {"method": "r²SCAN", "program": "dft", "energy_above_hull_meV_per_atom": 87, "magnetic_order": "none"}, "notes_on_the_results": {"notes": ["The plasma frequency is 5.42 eV at 11° from [10−1], 5.21 at 10° from [101] and 3.77 along b, with a root mean square of 4.86. On their own k-mesh, these sums have 0.39 states per eV and atom at the Fermi level.", "The resistivity times λ is 11.3 × 10⁻¹⁶ Ω m² at 14° from [10−1], 12.4 at 13° from [101] and 20.9 along b, with a harmonic mean of 13.9."]}, "run_times": {"this_property": ["r²SCAN single point with band energies, 8 runs (11 atoms, 256 k-points): from 16 s (bands at 323 k-points) to 37 s (bands at 1,266 k-points) on 16 vCPUs (Intel Xeon), summing to 3.2 min.", "BoltzTraP2, band interpolation and Boltzmann transport, 4 runs (11 atoms, 6 bands): from 5 s (111 irreducible k-points) to 30 s (2,532 irreducible k-points) on 4 vCPUs (AMD EPYC), summing to 46 s.", "Together these used 54 vCPU-minutes."]}}